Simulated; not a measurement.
{"series": "Ions by the loss of X from SeBrX, in the gas", "what_changes": "the ligand X", "about": "These values are gathered from the members' own records, and the series may have further members that aren't given here. A pair of members is compared in the methods that have both. The methods disagree on it if two put it in opposite orders, each by more than any stated margin, and it's otherwise too close to tell if one is within that margin. Signs are counted likewise. A percentage is null where the mean size is within the margin. Agreement between methods doesn't show that they're right.", "quantities": [{"quantity": "the threshold at 0 K of dissociative attachment, with the electron on what is lost, in eV", "methods_and_checks": ["A threshold is the least energy that an electron has to bring for the parts at rest, with no barrier or resonance calculated, and a negative one means that the step gives out energy. Single points in PySCF, in a triple-zeta basis with diffuse functions (quadruple zeta for CCSD(T)), on ωB97X-D3(BJ) structures, with a shared spin–orbit shift and, unless the value is vertical, zero-point energy. A member may never have been made. Each ion has the lowest form that any start reached. Other isomers weren't searched for, and may lie lower. Thresholds of attachment aren't checked against measurements."], "members": [{"member": "e⁻ + SeHBr → SeBr + H⁻ (X = H)", "ωB97M-V": 2.19, "PBE0-D3(BJ)": 2.3, "r²SCAN-D4": 2.23, "B2GP-PLYP-D3(BJ)": 2.37, "CCSD(T)": 2.27}, {"member": "e⁻ + SeMeBr → SeBr + CH3⁻ (X = Me)", "ωB97M-V": 2.49, "PBE0-D3(BJ)": 2.6, "r²SCAN-D4": 2.48, "B2GP-PLYP-D3(BJ)": 2.53, "CCSD(T)": 2.49}, {"member": "e⁻ + SeBr2 → SeBr + Br⁻ (X = Br)", "ωB97M-V": -1.34, "PBE0-D3(BJ)": -1.21, "r²SCAN-D4": -1.27, "B2GP-PLYP-D3(BJ)": -1.28, "CCSD(T)": -1.32}, {"member": "e⁻ + SeBr(NH2) → SeBr + NH2⁻ (X = NH2, amido)", "ωB97M-V": 1.84, "PBE0-D3(BJ)": 1.97, "r²SCAN-D4": 1.89, "B2GP-PLYP-D3(BJ)": 1.83, "CCSD(T)": 1.79}], "agreement": {"margin": 0.05, "all methods": {"on_each_member's_sign": {"agree": 4, "disagree": 0}, "on_each_pair's_order": {"agree": 6, "disagree": 0}}, "PBE0-D3(BJ) against ωB97M-V": {"on_each_member's_sign": {"agree": 4, "disagree": 0}, "on_each_pair's_order": {"agree": 6, "disagree": 0}, "mean_difference": 0.12, "mean_absolute_difference_as_percent_of_the_mean_size": 6.1, "mean_absolute_difference_in_changes_between_members_as_percent_of_their_mean_size": 0.7}, "r²SCAN-D4 against ωB97M-V": {"on_each_member's_sign": {"agree": 4, "disagree": 0}, "on_each_pair's_order": {"agree": 6, "disagree": 0}, "mean_difference": 0.0375, "mean_absolute_difference_as_percent_of_the_mean_size": 2.2, "mean_absolute_difference_in_changes_between_members_as_percent_of_their_mean_size": 2.1}, "B2GP-PLYP-D3(BJ) against ωB97M-V": {"on_each_member's_sign": {"agree": 4, "disagree": 0}, "on_each_pair's_order": {"agree": 6, "disagree": 0}, "mean_difference": 0.0675, "mean_absolute_difference_as_percent_of_the_mean_size": 3.7, "mean_absolute_difference_in_changes_between_members_as_percent_of_their_mean_size": 5.0}, "CCSD(T) against ωB97M-V": {"on_each_member's_sign": {"agree": 4, "disagree": 0}, "on_each_pair's_order": {"agree": 6, "disagree": 0}, "mean_difference": 0.0125, "mean_absolute_difference_as_percent_of_the_mean_size": 1.9, "mean_absolute_difference_in_changes_between_members_as_percent_of_their_mean_size": 3.5}}}, {"quantity": "the threshold at 0 K of dissociative ionisation, in eV", "methods_and_checks": ["A threshold is the least energy that an electron has to bring for the parts at rest, with no barrier or resonance calculated, and a negative one means that the step gives out energy. Single points in PySCF, in a triple-zeta basis with diffuse functions (quadruple zeta for CCSD(T)), on ωB97X-D3(BJ) structures, with a shared spin–orbit shift and, unless the value is vertical, zero-point energy. A member may never have been made. Each ion has the lowest form that any start reached. Other isomers weren't searched for, and may lie lower. The check that follows covers only the members that are marked as within it. On 16 measured thresholds of dissociative ionisation (of halomethanes, three hydrides and three carbonyls), ωB97M-V is off by a mean of 0.25 eV (2.1%), which passes the limit of 3% that was set beforehand, as do its trends."], "members": [{"member": "e⁻ + SeHBr → SeBr⁺ + H + 2 e⁻ (X = H)", "ωB97M-V": 12.08, "PBE0-D3(BJ)": 11.95, "r²SCAN-D4": 11.92, "B2GP-PLYP-D3(BJ)": 11.93, "CCSD(T)": 12.11}, {"member": "e⁻ + SeMeBr → SeBr⁺ + CH3 + 2 e⁻ (X = Me)", "ωB97M-V": 11.67, "PBE0-D3(BJ)": 11.58, "r²SCAN-D4": 11.37, "B2GP-PLYP-D3(BJ)": 11.53, "CCSD(T)": 11.66}, {"member": "e⁻ + SeBr2 → SeBr⁺ + Br + 2 e⁻ (X = Br)", "ωB97M-V": 11.02, "PBE0-D3(BJ)": 11.11, "r²SCAN-D4": 11.07, "B2GP-PLYP-D3(BJ)": 11.0, "CCSD(T)": 11.06}, {"member": "e⁻ + SeBr(NH2) → SeBr⁺ + NH2 + 2 e⁻ (X = NH2, amido)", "ωB97M-V": 11.64, "PBE0-D3(BJ)": 11.57, "r²SCAN-D4": 11.43, "B2GP-PLYP-D3(BJ)": 11.52, "CCSD(T)": 11.63}], "agreement": {"margin": 0.05, "all methods": {"on_each_member's_sign": {"agree": 4, "disagree": 0}, "on_each_pair's_order": {"agree": 5, "disagree": 0, "too_close_to_tell": 1}}, "PBE0-D3(BJ) against ωB97M-V": {"on_each_member's_sign": {"agree": 4, "disagree": 0}, "on_each_pair's_order": {"agree": 5, "disagree": 0, "too_close_to_tell": 1}, "mean_difference": -0.05, "mean_absolute_difference_as_percent_of_the_mean_size": 0.8, "mean_absolute_difference_in_changes_between_members_as_percent_of_their_mean_size": 21.2}, "r²SCAN-D4 against ωB97M-V": {"on_each_member's_sign": {"agree": 4, "disagree": 0}, "on_each_pair's_order": {"agree": 5, "disagree": 0, "too_close_to_tell": 1}, "mean_difference": -0.155, "mean_absolute_difference_as_percent_of_the_mean_size": 1.6, "mean_absolute_difference_in_changes_between_members_as_percent_of_their_mean_size": 34.3}, "B2GP-PLYP-D3(BJ) against ωB97M-V": {"on_each_member's_sign": {"agree": 4, "disagree": 0}, "on_each_pair's_order": {"agree": 5, "disagree": 0, "too_close_to_tell": 1}, "mean_difference": -0.108, "mean_absolute_difference_as_percent_of_the_mean_size": 0.9, "mean_absolute_difference_in_changes_between_members_as_percent_of_their_mean_size": 12.8}, "CCSD(T) against ωB97M-V": {"on_each_member's_sign": {"agree": 4, "disagree": 0}, "on_each_pair's_order": {"agree": 5, "disagree": 0, "too_close_to_tell": 1}, "mean_difference": 0.0125, "mean_absolute_difference_as_percent_of_the_mean_size": 0.2, "mean_absolute_difference_in_changes_between_members_as_percent_of_their_mean_size": 5.9}}}, {"quantity": "the threshold at 0 K of dissociative attachment, with the electron on what remains, in eV", "methods_and_checks": ["A threshold is the least energy that an electron has to bring for the parts at rest, with no barrier or resonance calculated, and a negative one means that the step gives out energy. Single points in PySCF, in a triple-zeta basis with diffuse functions (quadruple zeta for CCSD(T)), on ωB97X-D3(BJ) structures, with a shared spin–orbit shift and, unless the value is vertical, zero-point energy. A member may never have been made. Each ion has the lowest form that any start reached. Other isomers weren't searched for, and may lie lower. Thresholds of attachment aren't checked against measurements."], "members": [{"member": "e⁻ + SeHBr → SeBr⁻ + H (X = H)", "ωB97M-V": 0.54, "PBE0-D3(BJ)": 0.54, "r²SCAN-D4": 0.56, "B2GP-PLYP-D3(BJ)": 0.49, "CCSD(T)": 0.53}, {"member": "e⁻ + SeMeBr → SeBr⁻ + CH3 (X = Me)", "ωB97M-V": 0.13, "PBE0-D3(BJ)": 0.17, "r²SCAN-D4": 0.01, "B2GP-PLYP-D3(BJ)": 0.1, "CCSD(T)": 0.08}, {"member": "e⁻ + SeBr2 → SeBr⁻ + Br (X = Br)", "ωB97M-V": -0.52, "PBE0-D3(BJ)": -0.3, "r²SCAN-D4": -0.29, "B2GP-PLYP-D3(BJ)": -0.44, "CCSD(T)": -0.52}, {"member": "e⁻ + SeBr(NH2) → SeBr⁻ + NH2 (X = NH2, amido)", "ωB97M-V": 0.1, "PBE0-D3(BJ)": 0.16, "r²SCAN-D4": 0.08, "B2GP-PLYP-D3(BJ)": 0.09, "CCSD(T)": 0.05}], "agreement": {"margin": 0.05, "all methods": {"on_each_member's_sign": {"agree": 2, "disagree": 0, "too_close_to_tell": 2}, "on_each_pair's_order": {"agree": 5, "disagree": 0, "too_close_to_tell": 1}}, "PBE0-D3(BJ) against ωB97M-V": {"on_each_member's_sign": {"agree": 4, "disagree": 0}, "on_each_pair's_order": {"agree": 5, "disagree": 0, "too_close_to_tell": 1}, "mean_difference": 0.08, "mean_absolute_difference_as_percent_of_the_mean_size": 24.8, "mean_absolute_difference_in_changes_between_members_as_percent_of_their_mean_size": 21.2}, "r²SCAN-D4 against ωB97M-V": {"on_each_member's_sign": {"agree": 3, "disagree": 0, "too_close_to_tell": 1}, "on_each_pair's_order": {"agree": 5, "disagree": 0, "too_close_to_tell": 1}, "mean_difference": 0.0275, "mean_absolute_difference_as_percent_of_the_mean_size": 30.2, "mean_absolute_difference_in_changes_between_members_as_percent_of_their_mean_size": 34.0}, "B2GP-PLYP-D3(BJ) against ωB97M-V": {"on_each_member's_sign": {"agree": 4, "disagree": 0}, "on_each_pair's_order": {"agree": 5, "disagree": 0, "too_close_to_tell": 1}, "mean_difference": -0.0025, "mean_absolute_difference_as_percent_of_the_mean_size": 13.2, "mean_absolute_difference_in_changes_between_members_as_percent_of_their_mean_size": 12.8}, "CCSD(T) against ωB97M-V": {"on_each_member's_sign": {"agree": 3, "disagree": 0, "too_close_to_tell": 1}, "on_each_pair's_order": {"agree": 5, "disagree": 0, "too_close_to_tell": 1}, "mean_difference": -0.0275, "mean_absolute_difference_as_percent_of_the_mean_size": 8.5, "mean_absolute_difference_in_changes_between_members_as_percent_of_their_mean_size": 5.9}}}]}